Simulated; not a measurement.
{"formula": "WRhPt", "space_group": "I4mm", "property": "electric field gradients and quadrupole couplings", "method": {"name": "r²SCAN", "program": "dft", "known_error": "These runs use's own PAW data, which differ from the ground state's."}, "notes": ["The gradients are for atoms at rest. Vzz is the tensor's principal value of largest size.", "Spin–orbit coupling is left out, which can move the gradients at and beside W and Pt. In our tests it moved some heavy elements' by next to nothing, and Bi's in Bi₂Se₃ by over half.", "We haven't compared a gradient at W and Pt with measurement, so the known error doesn't cover it."], "caution": "Some of these results are doubtful; see the notes after them.", "structure": {"cell": {"a": 2.756, "c": 11.728}, "sites": [["W", "2a", 0, 0, 0], ["Rh", "2a", 0, 0, 0.3448], ["Pt", "2a", 0, 0, 0.6664]], "relaxed_in": "r²SCAN", "starting_structure": "a calculated one from the Alexandria database"}, "values": {"sites": {"W": {"Vzz_1e21_V_per_m2": 1.5, "asymmetry": 0.0}, "Rh": {"Vzz_1e21_V_per_m2": 4.06, "asymmetry": 0.0}, "Pt": {"Vzz_1e21_V_per_m2": 5.93, "asymmetry": 0.0, "Vzz_axis": "along c"}}}, "ground_state": {"method": "r²SCAN", "program": "dft", "energy_above_hull_meV_per_atom": 57, "magnetic_order": "none"}, "notes_on_the_results": {"notes": ["By Löwdin's projections in the DFT code, Pt's d orbitals hold 8.87 electrons, and dxy + dx²−y² − (dxz + dyz)/2 − dz² is +0.01, with z along the axis of Vzz. These counts move charge from anions to cations, so they compare only between sites with like neighbours, and to about 0.03 electron. A positive imbalance makes Vzz more positive, but uneven p orbitals, which aren't counted, often outweigh it.", "The gradient at Pt is what is left of large parts that cancel.", "At W and Rh, a coarser mesh of k-points may change the gradient by up to a quarter, or by 0.04 × 10²¹ V/m² where it is small."]}, "run_times": {"this_property": ["r²SCAN single point with electric field gradients (3 atoms, 24,696 k-points): 2.6 min on 4 vCPUs (Intel Xeon).", "r²SCAN single point with electric field gradients on a coarser k-mesh as a check (3 atoms, 9,000 k-points): 51 s on 4 vCPUs (Intel Xeon).", "r²SCAN single point (3 atoms, 4,608 k-points): 30 s on 4 vCPUs (Intel Xeon).", "Together these used 16 vCPU-minutes."]}}